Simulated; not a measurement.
{"formula": "Co3CuSb12", "space_group": "R-3", "property": "Mössbauer parameters", "of": {"nucleus": "121Sb"}, "method": {"name": "r²SCAN", "program": "dft", "known_error": "In our tests its isomer shifts missed 16 measured ones by 0.5 mm/s on average, and its quadrupole couplings missed 83 measured ones of various elements, three of them Sb's, by 10% in the median."}, "notes": ["The parameters are for atoms at rest. Velocities are for the γ ray of 37.13 keV. The coupling is eQVzz, for the ground level's tabulated quadrupole moment Q of −543 mb (Stone, IAEA, INDC(NDS)-0833, 2021). A site's number counts its element's sites in the structure's order.", "The isomer shift is against InSb, from the density at the nucleus by a straight line that is fitted to the measured shifts of 16 sites. In our tests that line put InSb itself at +0.47 mm/s, and not at zero. How well it ranks similar crystals hasn't been tested.", "Spin–orbit coupling is left out, which can move the gradients at and beside Sb. In our tests it moved some heavy elements' by next to nothing, and Bi's in Bi₂Se₃ by over half.", "The remaining notes are on the crystal's structure and ground state.", "r²SCAN puts the magnetic metals Cr, Fe and Co too low in energy beside many of their compounds, so one that has been made can seem unstable, most of all where that element is among its competing phases."], "values": {"sites": {"Sb1": {"isomer_shift_mm_per_s": -1.41, "quadrupole_coupling_mm_per_s": 5.77, "Vzz_1e21_V_per_m2": -13.2, "asymmetry": 0.58, "Vzz_axis": "towards a neighbouring Co"}, "Sb2": {"isomer_shift_mm_per_s": -0.73, "quadrupole_coupling_mm_per_s": 7.77, "Vzz_1e21_V_per_m2": -17.7, "asymmetry": 0.62, "Vzz_axis": "at 25° to its shortest bond (to Co)"}}, "mean_isomer_shift_mm_per_s": -1.07}, "structure": {"cell": {"a": 12.978, "c": 7.873}, "sites": [["Co", "9d", 0.5, 0, 0.5], ["Cu", "3b", 0, 0, 0.5], ["Sb", "18f", 0.0058, 0.1769, 0.3264], ["Sb", "18f", 0.0577, 0.7833, 0.1168]], "relaxed_in": "r²SCAN", "starting_structure": "a calculated one, made by putting other elements into a structure from the Materials Project or the Crystallography Open Database and relaxing it with the learned potential PET-OMat"}, "ground_state": {"method": "r²SCAN", "program": "dft", "energy_above_hull_meV_per_atom": 45, "magnetic_order": "none"}, "notes_on_the_results": {"notes": ["By Löwdin's projections, Sb1's valence shell holds 1.76 s and 3.32 p electrons, of which the p orbital along the axis of Vzz holds 1.18 electrons, and the two across it 1.07 each on average; Sb2's valence shell holds 1.72 s and 3.29 p electrons, of which the p orbital along the axis of Vzz holds 1.21 electrons, and the two across it 1.04 each on average. These counts move charge from anions to cations, so they compare only between sites with like neighbours, and to about 0.03 electron. In our tests an imbalance of under 0.2 electron followed the gradient poorly. In a few test crystals an s electron was worth about −19 mm/s of shift, and a p electron +1."]}, "run_times": {"this_property": ["r²SCAN single point with electric field gradients, 2 runs (16 atoms): 35 s (8×8×8 k-mesh) and 38 s (256 k-points) on 16 vCPUs (Intel Xeon).", "r²SCAN single point (16 atoms, 256 k-points): 16 s on 16 vCPUs (AMD EPYC).", "Together these used 24 vCPU-minutes."]}}